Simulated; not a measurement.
{"formula": "Y3Co3Cu", "space_group": "Cmcm", "property": "magnetic ground state among collinear orders", "method": {"name": "r²SCAN", "program": "dft", "known_error": "On metals of V to Ni other than oxides and halides in our tests, it told rightly whether a magnet has a net moment or is an antiferromagnet in 82 of 96, made strong magnets' net moments 14% too large on average, and gave moments to 13 of 22 that have no magnetic order. Its competing phases and elements may have used any of our builds. Put on one zero, their energies agreed within 0.13 meV per atom in nine of ten, but about one magnetic run in fifty ended in another state."}, "notes": ["The moments are spins alone, and a site's is that within a sphere whose radius is about 0.4 of its atom's shortest bond.", "A label such as Y1 counts that element's sites, in the structure's order.", "r²SCAN puts the magnetic metals Cr, Fe and Co too low in energy beside many of their compounds, so one that has been made can seem unstable, most of all where that element is among its competing phases.", "Plain r²SCAN's moments in the antiferromagnetic metals that we tested were about right where the measured ones are large, but 1 to 2 μB too high where those are about 2 μB or less. Plain r²SCAN also gives moments, small or large, to many metals that have no magnetic order."], "caution": "Some of these results are doubtful; see the notes after them.", "values": {"magnetic_order": "antiferromagnetic", "kind_of_order_is_decided_in_this_method": true, "net_moment_μB_per_formula_unit": 0.0, "site_moments_μB": {"Y1": [0.1, -0.1], "Y2": [0.06, -0.06], "Co1": [1.4, -1.4], "Co2": [1.47, -1.47]}, "list_of_orders": [{"order": "the ground state's order (spins opposed in none of the Co2–Co2 pairs at 2.44 Å, none of the Co1–Co1 pairs at 4.32 Å and all of the Co2–Co2 pairs at 4.73 Å)", "energy_meV_per_magnetic_atom": -41}, {"order": "spins opposed in none of the Co2–Co2 pairs at 2.44 Å, all of the Co1–Co1 pairs at 4.32 Å and half of the Co2–Co2 pairs at 4.73 Å", "energy_meV_per_magnetic_atom": -3.0}, {"order": "parallel spins", "energy_meV_per_magnetic_atom": 0}]}, "structure": {"cell": {"a": 4.336, "b": 9.942, "c": 12.159}, "sites": [["Y", "4c", 0, 0.0158, 0.25], ["Y", "8f", 0, 0.2737, 0.6045], ["Co", "4c", 0, 0.3224, 0.25], ["Co", "8f", 0, 0.4352, 0.0852], ["Cu", "4a", 0, 0, 0]], "relaxed_in": "r²SCAN", "starting_structure": "a calculated one from the Alexandria database"}, "ground_state": {"method": "r²SCAN", "program": "dft", "energy_above_hull_meV_per_atom": 43}, "notes_on_the_results": {"notes": ["By their coarse meshes of k-points, the list's energies can be several meV off.", "Spins are parallel out to 4.34 Å, and opposed in all of the Co2–Co2 pairs at 4.75 Å and in all of the Co1–Co2 pairs at 4.85 Å. The spins form alternating (100) layers, 2.2 Å apart.", "This is the lowest state found from 22 collinear starts. The list's distances and energies, per Co, are from rougher runs with fewer k-points, on the structure relaxed from parallel spins. With the two compared states relaxed and with the full k-points, this state lies 45 meV per Co below parallel spins. The list leaves out further states, from +46 up."]}}